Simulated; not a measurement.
{"molecule": "CuMe", "what": "The cross section and rate for the ionisation of methylcopper by electrons, with its polarisability, in the gas", "formula": "CH3Cu", "ligands": {"Me": "methyl"}, "about": "Each species is calculated as one molecule in vacuum, in its lowest form found. Molecules are chosen to fill series, and some have never been made.", "series": ["The ions of MMe, in the gas", "The ions of CuX, in the gas"], "method": {"structure": "The lowest form found of the neutral, a singlet, from starts that the learned potential OrbMol-v2 proposed. It was relaxed in ωB97X-D3(BJ), in PySCF.", "cross_section": "The binary-encounter-Bethe (BEB) model of Kim and Rudd (Phys. Rev. A 50, 3954), a formula with no fitted constant, on the binding and kinetic energies of Hartree–Fock orbitals from PySCF 2.15.1. Those are in def2-TZVP. The level with the largest share (95%) of the orbital that ωB97X-D3(BJ)'s ion lacks is moved to ωB97M-V's vertical ionisation energy, as is any that lies above that, and the others keep Hartree–Fock's energies, which are often too deep. The rates depend strongly on those levels, so they're rougher than the peak. It's the total over all the ions that a collision gives, but leaves out excitation followed by autoionisation. Orbitals of like energies are listed together. Atoms beyond Ne have that basis uncontracted, and SBKJC core potentials, after Huo and Kim (Chem. Phys. Lett. 319, 576). Ionisation from those cores is left out.", "on_G₀W₀'s_levels": "The same sum, on ωB97X-D3(BJ)'s orbitals in that basis, with their binding energies from PySCF's G₀W₀ (density-fitted, by analytic continuation), and with no level moved. Each estimates a band of the photoelectron spectrum, without spin–orbit coupling, though beyond about 20 eV a real band often breaks up into satellites. Levels that DFT puts deeper than 40 eV only keep DFT's energies, and are marked so. A level's make-up is Löwdin's, in the free atoms' orbitals.", "dipole_and_polarisability": "ωB97M-V without its VV10 term, in PySCF, with all electrons in x2c-TZVPPall and diffuse functions. The polarisability is the electronic part alone, from the dipole in small static fields."}, "checks_against_measurements": ["On 1 measured peak cross section of a transition metal's compound, BEB on Hartree–Fock's levels is off by 0.30 Å² (2.0%), but that is too few to judge. BEB on G₀W₀'s levels is off by 9.7%.", "The rates, and the cross sections away from the peak, aren't checked.", "On 23 measured first photoelectron bands of transition metals' compounds (mostly closed shells), G₀W₀ is off by a mean of 0.25 eV (2.6%) and at most 0.7 eV, which passes the limit of 5% that was set beforehand. Their deeper levels aren't checked.", "On 16 measured polarisabilities (of hydrides, halides, three metallocenes and OsO4), ωB97M-V is off by a mean of 0.31 Å³ (3.6%), which passes the limit of 6% that was set beforehand, as do its trends. It had no case like this one, so this counts as unchecked."], "vertical_ionisation_energy_eV": {"ωB97M-V": 8.71, "PBE0-D3(BJ)": 8.69, "r²SCAN-D4": 8.75, "B2GP-PLYP-D3(BJ)": 8.82, "CCSD(T)": 8.82}, "Hartree–Fock_orbitals_[binding_eV,kinetic_eV,electrons]": [[8.5, 45.7, 2, "moved to the ionisation energy"], [12.7, 165.5, 4], [13.1, 216.1, 2], [13.3, 255.6, 4], [14.3, 115.2, 4], [23.7, 34.2, 2], [91.8, 137.2, 6], [140.5, 72.1, 2], [303.8, 436.0, 2]], "BEB_cross_section_Å²": {"10 eV": 0.188, "12 eV": 0.484, "15 eV": 1.08, "20 eV": 2.23, "30 eV": 3.84, "50 eV": 5.38, "70 eV": 5.92, "100 eV": 6.1, "200 eV": 5.51, "500 eV": 3.76, "1000 eV": 2.46}, "its_peak": {"eV": 100, "Å²": 6.1}, "BEB_rate_coefficient_for_Maxwellian_electrons_m³_per_s": {"kT = 2 eV": {"value": 2.5e-16, "with_the_methods'_highest_and_lowest_ionisation_energies": [2.3e-16, 2.5e-16]}, "kT = 3 eV": {"value": 1.6e-15, "with_the_methods'_highest_and_lowest_ionisation_energies": [1.5e-15, 1.6e-15]}, "kT = 5 eV": {"value": 8.7e-15, "with_the_methods'_highest_and_lowest_ionisation_energies": [8.5e-15, 8.8e-15]}, "kT = 10 eV": {"value": 4.1e-14, "with_the_methods'_highest_and_lowest_ionisation_energies": [4e-14, 4.1e-14]}}, "on_G₀W₀'s_levels": {"G₀W₀_levels_[binding_eV,kinetic_eV,electrons,make-up]": [[8.5, 88.3, 2, "40% C 2p, 29% Cu 4s"], [9.9, 251.9, 8, "96% Cu 3d"], [10.7, 169.0, 2, "65% Cu 3d, 30% C 2p"], [13.4, 38.2, 4, "55% C 2p, 35% H 1s"], [21.2, 35.0, 2, "53% C 2s, 41% H 1s"], [78.5, 137.0, 6, "100% Cu 3p", "DFT's"], [122.3, 71.9, 2, "99% Cu 3s", "DFT's"], [278.5, 435.6, 2, "99% C 1s", "DFT's"]], "BEB_cross_section_Å²": {"10 eV": 0.148, "12 eV": 0.597, "15 eV": 1.46, "20 eV": 2.92, "30 eV": 4.96, "50 eV": 6.79, "70 eV": 7.39, "100 eV": 7.54, "200 eV": 6.74, "500 eV": 4.57, "1000 eV": 2.98}, "its_peak": {"eV": 95, "Å²": 7.55}, "BEB_rate_coefficient_for_Maxwellian_electrons_m³_per_s": {"kT = 2 eV": 3e-16, "kT = 3 eV": 2e-15, "kT = 5 eV": 1.1e-14, "kT = 10 eV": 5.3e-14}, "agreement": "Its first level, at 8.48 eV, is 3% below ωB97M-V's vertical ionisation energy. Its peak is 24% above that on Hartree–Fock's levels, and its rate at kT = 3 eV is 27% above theirs."}, "in_ωB97M-V": {"dipole_moment_D": 2.22, "mean_polarisability_Å³": 6.79}, "atoms_in_ωB97X-D3(BJ)_Å": "Cu 0.000 0.000 0.000; C 0.773 -0.504 1.667; H 0.805 -1.593 1.741; H 1.788 -0.106 1.735; H 0.170 -0.103 2.486", "run_times": ["ωB97X-D3(BJ) relaxations of a neutral species, with its vibrations, and its single points in four functionals and with spin–orbit coupling, and its ions at that structure, its Hartree–Fock orbitals and its dipole in small fields, in PySCF (5 atoms): 100 s on 4 vCPUs (AMD EPYC).", "ωB97X-D3(BJ) single points of a neutral and its cation, with the neutral's Hartree–Fock orbitals and G0W0 levels, in PySCF (5 atoms): 18 s on 4 vCPUs (Intel Xeon)."]}